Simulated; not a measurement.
{"reaction": "BiF3 → BiF2 + F", "what": "Loss of F from bismuth trifluoride as a radical, in the gas", "about": "Each species is calculated as one uncharged molecule in vacuum, in its lowest form found, whatever its form in a real solid, liquid or vapour. Molecules are chosen to fill series, and some have never been made.", "series": ["Loss of F from MF3 as a radical, in the gas", "Loss of X from BiX3 as a radical, in the gas", "Loss of F from BiFZ2 as a radical, in the gas", "Loss of F from BiFₙ as a radical, in the gas"], "method": {"program": "The DFT code, in Gaussian basis sets, with all electrons and scalar relativity (X2C).", "structures": "Shapes, conformers and spins were searched with the learned potential OrbMol-v2. The lowest few of each spin were then relaxed in PBE0-D3(BJ), which also gave the harmonic vibrations. That used x2c-TZVPPall on C and H, and the energies' basis on other atoms.", "energies": "Single points on those structures, each with a search for lower electronic states, in x2c-TZVPPall (quadruple zeta from K on) with added diffuse functions, and with no counterpoise correction. Open shells are unrestricted, and so is a singlet where that lowers it. Each species has the spin that is lowest in ωB97M-V, which is the main method. ωB97M(2) is a double hybrid.", "CCSD(T)": "On restricted Hartree–Fock orbitals, in x2c-TZVPPall, plus MP2's change on going to x2c-QZVPPall with added diffuse functions. Hf to Hg instead have cc-pwCVTZ-PP and cc-pwCVQZ-PP, with core potentials. The valence is correlated, with any shells just under it, and the rest is frozen. It isn't extrapolated to a complete basis.", "thermal_terms": "An ideal gas at 1 bar, of rigid rotors with PBE0-D3(BJ)'s unscaled harmonic vibrations. The entropy of modes under about 100 cm⁻¹ is damped by Grimme's formula. Only one conformer counts, so entropies and free energies of floppy molecules are rough. All the methods share these terms, and the spin–orbit shift.", "charges_and_bond_orders": "Intrinsic charges and spin populations come from the DFT code's own form of intrinsic atomic orbitals, and bond orders are Wiberg–Mayer indices in similar orbitals.", "spin_orbit_coupling": "Its shift is that of self-consistent two-component PBE0, in a triple-zeta basis with spin–orbit core potentials on heavy atoms. A light degenerate radical has its first-order lowering instead, and a free F, Cl or Br atom has its hydride's shift plus that lowering (an atom's from the DFT code's built-in PBE atom)."}, "check_against_measurements": "This reaction counts as unchecked, as the check had too few cases like it. On 36 measured main-group bond enthalpies (nearly all to H, halogens or alkyls, and none of them to Ga or In), ωB97M-V is off by a mean of 10 kJ/mol (3.1%), and passes the marks that were set beforehand.", "check_of_the_search": "Of 139 random reactions that were searched again, with 2.5 times the effort and other random starts, 0 of 263 species and 2 of 32 saddles came out over 4 kJ/mol lower. The largest fall in a barrier was 41 kJ/mol (13%). The reaction enthalpies moved by a mean of 0.1 kJ/mol (0.04%). That leaves out 1 whose repeat hadn't ended.", "products_less_reactants": {"enthalpy_at_298_K_kJ_per_mol": {"ωB97M-V": 426.8, "PBE0-D3(BJ)": 420.2, "r²SCAN-D4": 435.2, "ωB97M(2)": 430.4, "CCSD(T)": 426.8}, "agreement": "The 5 values agree on its sign. They span 15 kJ/mol, or 4% of ωB97M-V's.", "its_parts_kJ_per_mol": {"ωB97M-V electronic energy": 454.4, "spin–orbit shift": -24.8, "PBE0-D3(BJ) zero-point energy": -5.9, "heating to 298 K": 3.0}, "PBE0-D3(BJ)_entropy_at_298_K_J_per_mol_K": 140, "ωB97M-V_Gibbs_energy_at_1_bar_kJ_per_mol": {"298 K": 385, "500 K": 357, "700 K": 328}, "D3(BJ)_dispersion's_part_of_PBE0's_value_kJ_per_mol": 1.8}, "the_broken_bond_in_PBE0-D3(BJ)": {"ligand": "F", "distances_Å": {"Bi–F": 1.986}, "bond_order": 0.65, "relaxed_force_constant_N_per_m": 351, "ligand's_intrinsic_charge_e": -0.6, "ligand's_Bader_charge_e": -0.69, "electronic_energy_to_part_the_unrelaxed_fragments_kJ_per_mol": 447, "their_relaxation_afterwards_kJ_per_mol": {"the rest": -1, "the ligand": 0}}, "ceilings_on_the_rate": {"method": "A rough ceiling, as no path was searched: the equilibrium constant, times the rate at which the two products would rejoin if every collision of hard spheres 5 Å across did so, and at most kT/h. A barrier to rejoining, a change of spin or the need to line up makes the real rate lower, perhaps by powers of ten. It's the forward rate alone, in the high-pressure limit, so a small molecule at a reactor's pressure can be far slower, and a surface far faster. The rates aren't checked against measurements, and an error of 10 kJ/mol changes one 8-fold at 300 °C. The methods share their entropies, whose error can be tenfold too, and isn't in the spread.", "200 °C": {"log10_of_the_rate_per_s": {"ωB97M-V": -29.8, "PBE0-D3(BJ)": -29.1, "r²SCAN-D4": -30.7, "ωB97M(2)": -30.2, "CCSD(T)": -29.8}, "spread_across_methods_in_powers_of_ten": 1.7, "in_ωB97M-V": {"set_by": "the products' parting", "ΔH_kJ_per_mol": 427, "log10_of_the_prefactor_of_exp(−ΔH/RT)_per_s": 17.3}}, "300 °C": {"log10_of_the_rate_per_s": {"ωB97M-V": -21.6, "PBE0-D3(BJ)": -21.0, "r²SCAN-D4": -22.4, "ωB97M(2)": -22.0, "CCSD(T)": -21.6}, "spread_across_methods_in_powers_of_ten": 1.4, "in_ωB97M-V": {"set_by": "the products' parting", "ΔH_kJ_per_mol": 427, "log10_of_the_prefactor_of_exp(−ΔH/RT)_per_s": 17.3}}, "400 °C": {"log10_of_the_rate_per_s": {"ωB97M-V": -15.9, "PBE0-D3(BJ)": -15.4, "r²SCAN-D4": -16.5, "ωB97M(2)": -16.2, "CCSD(T)": -15.9}, "spread_across_methods_in_powers_of_ten": 1.2, "in_ωB97M-V": {"set_by": "the products' parting", "ΔH_kJ_per_mol": 427, "log10_of_the_prefactor_of_exp(−ΔH/RT)_per_s": 17.2}}}, "species": [{"species": "BiF3", "name": "bismuth trifluoride", "formula": "BiF3", "spin": "singlet", "starts_relaxed": {"by the learned potential": 16, "by DFT, until clearly higher": 3}, "in_PBE0-D3(BJ)": {"bonds_to_the_centre": [{"ligand": "F", "count": 3, "distances_Å": {"Bi–F": 1.986}, "bond_order": 0.65, "relaxed_force_constant_N_per_m": 351, "ligand's_intrinsic_charge_e": -0.6}], "angles_degrees": {"F–Bi–F": [95]}, "centre's_charge_e": {"intrinsic": 1.79, "Bader": 2.06}, "dipole_moment_D": 5.01, "highest_filled_level_eV": -10.14, "orbital_gap_eV": 8.35, "zero_point_energy_kJ_per_mol": 13.8, "entropy_at_298_K_J_per_mol_K": 315, "strongest_harmonic_infrared_bands_[cm⁻¹,km/mol]": [[169, 8], [192, 17], [581, 225], [608, 62]], "atoms_Å": "Bi 0.000 0.000 0.000; F 1.664 -0.968 -0.489; F 0.906 1.722 0.396; F -0.023 -0.626 1.884"}}, {"species": "BiF2", "name": "bismuth difluoride", "formula": "BiF2", "spin": "doublet", "⟨S²⟩_in_ωB97M-V": 0.753, "starts_relaxed": {"by the learned potential": 8, "by DFT, until clearly higher": 3}, "in_PBE0-D3(BJ)": {"bonds_to_the_centre": [{"ligand": "F", "count": 2, "distances_Å": {"Bi–F": 2.004}, "bond_order": 0.67, "relaxed_force_constant_N_per_m": 333, "ligand's_intrinsic_charge_e": -0.59}], "angles_degrees": {"F–Bi–F": [95]}, "centre's_charge_e": {"intrinsic": 1.19, "Bader": 1.38}, "centre's_intrinsic_spin_population": 0.93, "dipole_moment_D": 4.22, "highest_filled_level_eV": -6.22, "orbital_gap_eV": 3.12, "zero_point_energy_kJ_per_mol": 7.9, "entropy_at_298_K_J_per_mol_K": 296, "strongest_harmonic_infrared_bands_[cm⁻¹,km/mol]": [[170, 6], [562, 109], [582, 76]], "atoms_Å": "Bi 0.000 0.000 0.000; F -1.977 -0.068 -0.317; F 0.391 -1.763 -0.869"}}, {"species": "F", "name": "fluorine atom", "formula": "F", "smiles": "[F]", "spin": "doublet", "⟨S²⟩_in_ωB97M-V": 0.752}], "run_times": ["search over shapes, conformers and spins, with the learned potential OrbMol-v2, 2 runs (3 to 4 atoms): 11 to 16 s each on 4 vCPUs (AMD EPYC).", "PBE0-D3(BJ) relaxations and vibrations, in the DFT code, 3 runs (1 to 4 atoms): 4 to 159 s each on 4 vCPUs (AMD EPYC).", "single points in four functionals, with PBE0's charges and bond orders, in the DFT code, 3 runs (1 to 4 atoms): 3 to 61 s each on 4 vCPUs (AMD EPYC).", "PBE0 single points without and with spin–orbit coupling, in the DFT code, 3 runs (2 to 4 atoms): 3 to 17 s each on 4 vCPUs (AMD EPYC).", "CCSD(T) in a triple-zeta basis, and MP2 in a quadruple-zeta one, in the DFT code, 2 runs (3 to 4 atoms): 18 to 24 s each on 8 vCPUs (AMD EPYC).", "CCSD(T) in a triple-zeta basis, and MP2 in a quadruple-zeta one, in the DFT code (1 atoms): 4 s on 4 vCPUs (AMD EPYC).", "PBE0-D3(BJ) single points of the two unrelaxed fragments, in the DFT code (3 atoms): 11 s on 4 vCPUs (AMD EPYC)."]}